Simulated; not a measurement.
{"formula": "Ni2PtAu", "space_group": "P4/mmm", "property": "orbital make-up of the electronic states", "method": {"name": "r²SCAN, with Löwdin's projections of the states", "program": "our DFT code", "known_error": "In our tests on 61 crystals, our DFT code and VASP agreed within 0.05 eV on a centre and 1 point on a share nine times in ten, but another choice of orbitals often changes a share by 10 to 60% of itself, and typically moves a centre by 0.1 eV, or by 0.3 for an early metal's d and 0.7 for a metal's p."}, "notes": ["Our DFT code projects the states on free atoms' orbitals, made orthogonal by Löwdin's method, and our own script averages over energy, so counts and shares are approximate.", "A shell's centre is the mean energy of the middle 80% of its filled states, over all its element's atoms, and its marks are the means around their 10% and 90% points. Its count includes its share of the bonds, so a formally empty shell has one too.", "Energies are from the Fermi level, and states are counted down to −12 eV. A shell may have gaps between its marks, so its centre is a mean and needn't be a level. Weight in a distant band can pull a mark far out, and the centre too.", "Densities of states are of both spins, and are converged to about 5%, except beside narrow peaks and in dips. Those at the Fermi level are averaged over about 0.1 eV, so beside a steep edge they take in its tail.", "The rest of the states lies in shells that aren't named, such as most elements' outer s, or in no orbital, as between the atoms. Most metals' empty p shells aren't projected on, so their neighbours' counts and shares take in part of that weight.", "These states are calculated without spin–orbit coupling, which would split Au 5d and Pt 5d.", "The remaining notes are on the crystal's structure and ground state.", "r²SCAN can give a metal moments that are too large, or that the real one lacks, and can choose the wrong order."], "caution": "The crystal's structure or ground state is in some doubt; see the notes after the results.", "structure": {"cell": {"a": 2.753, "c": 7.161}, "sites": [["Ni", "2g", 0, 0, 0.2396], ["Pt", "1c", 0.5, 0.5, 0], ["Au", "1d", 0.5, 0.5, 0.5]], "relaxed_in": "r²SCAN", "starting_structure": "a calculated one from the Alexandria database"}, "values": {"filled_shells": {"Ni 3d": {"electrons_per_atom": 8.8, "centre_eV": -1.76, "lower_mark_eV": -4.1, "upper_mark_eV": -0.5}, "Pt 5d": {"electrons_per_atom": 9.0, "centre_eV": -3.79, "lower_mark_eV": -6.0, "upper_mark_eV": -1.0}, "Au 5d": {"electrons_per_atom": 9.7, "centre_eV": -4.88, "lower_mark_eV": -6.6, "upper_mark_eV": -2.3}}, "states_at_the_fermi_level_per_eV_per_atom": 0.96, "mean_states_per_eV_per_atom_in_ranges_from_the_fermi_level": {"−1.5 to 0 eV": 1.75, "−0.3 to 0 eV": 1.06, "0 to 0.3 eV": 0.95, "0 to 1.5 eV": 0.53}, "shares_at_the_fermi_level_percent": {"Ni 3d": 70, "Pt 5d": 17, "Au 5d": 3, "the rest": 10}, "states_at_the_fermi_level_per_eV_per_atom_of_its_element": {"Ni 3d": 1.34, "Pt 5d": 0.65, "Au 5d": 0.12}}, "ground_state": {"method": "r²SCAN", "program": "our DFT code", "energy_above_hull_meV_per_atom": 74, "magnetic_order": "ferromagnetic", "kind_of_order_is_decided_in_this_method": false}, "notes_on_the_results": {"notes": ["Within 1.5 eV of the Fermi level the density of states, per eV and atom and averaged over about 0.1 eV, is highest (2.40) at −1.00 eV. It stays above half of that from −2.68 to −0.33 eV, which reaches beyond those 1.5 eV. Within 1.5 eV of the Fermi level it is lowest (0.26) at +1.25 eV.", "The remaining notes are on the crystal's structure and ground state.", "The magnetic order is undecided, since the lowest states are too close to rank with confidence."]}, "run_times": {"this_property": ["Our DFT code, r²SCAN single point with density of states (4 atoms, 845 k-points, 5,184-point k-mesh for the density of states, spin-polarised): 1.7 min on 4 vCPUs (Intel Xeon)."]}}